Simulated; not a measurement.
{"fragment": "CH3NH", "formula": "CH4N", "face": "Cu(111)", "about": "Part of a network of reactions for the thermal atomic layer deposition of Cu on itself. The slab was cut from the crystal at rev-vdW-DF2's lattice (a = 3.608 Å), and is 6.2 Å thick, with its lowest 50% of atoms held. In rev-vdW-DF2's tests of this slab with Cl, CO and an adatom, a finer k-mesh than the energies' moved an energy of adsorption by up to 0.02 eV (1.4%), a wider cell (where the site was the same) by 0.03 eV (2.2%), and more held layers by 0.04 eV (3.0%), where the percentages are of those energies' mean size.", "method": "Plane-wave PAW DFT. rev-vdW-DF2 made the structures and vibrations, from starts that learned potentials proposed, and r²SCAN+rVV10, optB88-vdW and RPBE are single points on those structures. optB88-vdW is close kin to rev-vdW-DF2, so their agreement shows little, and RPBE has no dispersion, so it binds large fragments too weakly. A star marks what is adsorbed. Each fragment is alone in its cell on a clean face, where a film that grows is crowded and rough. Energies are electronic, with no zero-point energy unless they say so. The slab is Cu64, with its lowest 32 atoms held, in a cell of 0.90 nm² by 22.5 Å, with a dipole correction. Its k-mesh is 2×2 shifted for structures and 4×4 shifted for energies, which are extrapolated from a Gaussian smearing of 0.2 eV. Each energy had a search for lower electronic states. rev-vdW-DF2's also tested for a magnet, and the other methods have spin only where it found one. Free molecules and solids were relaxed in rev-vdW-DF2 too, in cells and meshes of their own, and each method has one cutoff for them and the slab. Atoms count as bonded within 1.22 times the sum of their covalent radii plus 0.1 Å, and hollows of different stacking aren't told apart. Wavenumbers are with the slab held still, so by the reduced mass the stretch of a bond to one of its atoms is too low, by up to about half where that atom is much the lighter.", "search": "The learned potential PET-MAD relaxed 40 starts, which were made by docking it at random sites. It then tried 16 changes to the lowest. Another learned potential relaxed 96 more starts. DFT relaxed 2 of the proposed structures.", "known_errors": ["Against 9 binding energies of H, O and small molecules on Ru, Rh and Ir, derived from measurements, the mean absolute error was 0.33 eV (29% of the mean size) in rev-vdW-DF2, 0.49 (43%) in r²SCAN+rVV10, 0.33 (29%) in optB88-vdW and 0.29 (25%) in RPBE. In rev-vdW-DF2, all of them were too strong. RPBE's error is mostly that of NH₃ and two alkanes, which it binds too weakly or not at all. In rev-vdW-DF2, 7 differences between them of over 0.2 eV (0.61 on average) were 25% off, and 100% had the right sign. So rev-vdW-DF2 missed our pass mark (0.2 eV and 25%, with differences under 50% off and 85% right in sign). Trends between faces are barely tested. No measured case had a halogen, a precursor or a large ligand, or was on Mo or a compound.", "A random 75 early fragments were searched again, about three times as hard and from another seed. In rev-vdW-DF2 that found a state over 0.1 eV lower (3% of a mean formation energy) in 6 of them, by at most 0.8 eV. The larger ones among them had had about 50 to 65 starts on PET-MAD, where later ones have 112."], "formation_energy_eV": {"reaction": "CH4(g) + NH3(g) → CH3NH* + 1.5 H2(g)", "rev-vdW-DF2": 1.03, "r²SCAN+rVV10": 0.96, "optB88-vdW": 0.97, "RPBE": 1.83, "range": "0.87 eV, 73% of their mean size (0.07 eV without RPBE)", "signs": "agree"}, "in_rev-vdW-DF2": {"bonded": "N to 2 Cu", "bonds_to_the_slab_Å": {"N5–Cu(s)": [1.99, 1.99]}, "own_bonds_Å": {"C1–H2": 1.1, "C1–H3": 1.1, "C1–H4": 1.1, "C1–N5": 1.48, "N5–H6": 1.02}, "bader_charge_e": -0.38, "bader_charges_e": {"C1": 0.32, "H2": 0.01, "H3": -0.01, "H4": 0.01, "N5": -1.04, "H6": 0.33}, "work_function_eV": {"clean": 5.02, "with_it": 4.5}, "d_band_centre_of_the_bonded_atoms_when_clean_eV": -2.44, "largest_move_of_a_slab_atom_Å": 0.15, "wavenumbers_cm-1": "83 117 166 222 307 385 660 998 1026 1077 1322 1392 1411 1441 2886 2947 2961 3345", "structure_Å": "C1 0.00 0.00 2.73; H2 -0.89 -0.11 3.38; H3 -0.03 1.02 2.30; H4 0.91 -0.07 3.36; N5 0.01 -1.01 1.66; H6 0.03 -1.93 2.09; Cu(s) -1.29 -0.94 0.15; Cu(s) 1.30 -0.92 0.14"}, "run_times": ["a search for a fragment's poses with the learned potential PET-MAD (70 atoms): 217 s on 16 vCPUs (Intel Xeon).", "relaxations with a learned potential, and not DFT (70 atoms): 7 s on one shared H100.", "rev-vdW-DF2 relaxation of a slab, 3 runs (64 to 70 atoms): 33 to 78 s each on 16 vCPUs (AMD EPYC).", "rev-vdW-DF2 single point on a slab, with a search for lower electronic states, 3 runs (64 to 70 atoms): 61 to 339 s each on 16 vCPUs (AMD EPYC, Intel Xeon).", "r²SCAN+rVV10 single point on a slab, with a search for lower electronic states, 2 runs (64 to 70 atoms): 156 to 243 s each on 16 vCPUs (AMD EPYC).", "optB88-vdW single point on a slab, with a search for lower electronic states, 2 runs (64 to 70 atoms): 51 to 118 s each on 16 vCPUs (AMD EPYC, Intel Xeon).", "RPBE single point on a slab, with a search for lower electronic states, 2 runs (64 to 70 atoms): 42 to 46 s each on 16 vCPUs (AMD EPYC).", "rev-vdW-DF2 force constants of an adsorbate by finite differences in the DFT code (70 atoms): 491 s on 16 vCPUs (AMD EPYC)."]}